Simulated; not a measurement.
{"film": "amorphous In–Ga–Zn oxide (In:Ga:Zn = 2:1:3)", "defect": "one added H", "method": "Plane-wave PAW DFT in VASP 6.6.1, with the potentials In_d, Ga_d_GW, Zn, O and H, at 450 eV, in a periodic amorphous cell of about 72 metal atoms, made self-consistent at the one k-point (¼, ¼, ¼). Each run begins with a rough one in PBEsol, which in a charged cell gives a BRMIX warning, as it starts from neutral atoms. Every run is a single point at a structure that r²SCAN relaxed in our DFT code, in a cell that a learned potential had quenched. A defect's structure is a minimum from a search about one site. It needn't be the lowest there, nor its charge the stable one. The cell has one defect for about 100 O, and a uniform background cancels any charge. Its O are matched to the perfect film's by the least movement, which also names any vacant site, and a distance from the defect is from the nearest of that site and its H. r²SCAN and LAK are meta-GGAs, and HSE06 is a screened hybrid. A shift is a core electron's binding energy, as XPS sees it, less its element's mean in the perfect cell. An initial-state shift has no hole, and is that of the depth of r²SCAN's 1s level, for the metals too. A shift with the hole comes from the cost in total energy of taking an electron from one atom's O 1s, In 3d, Ga 2p or Zn 2p shell and out of the cell, while the valence electrons relax, without spin, and the atoms and the other core electrons are held. That cost less the 1s level's depth is set against its mean over eight O, or two atoms of that metal, drawn at random from the perfect cell, and the difference is added to the initial-state shift. A defect's cell is aligned with the perfect one on the levels of the half of the atoms that lie furthest from the defect. The atoms described are any hydroxyl's O, the nearest metal to any H on metal and, where electrons are trapped, the nearby metal or pair of metals whose spheres gain most s electrons in r²SCAN. Beside an H, those must also match the metals that hold the electrons in our DFT code. If that leaves no O or no metal, the most changed one is added, which is that within 4 Å whose 1s level the defect moves most, up or down. In, Ga and Zn count as bonded to O within 2.65, 2.35 and 2.5 Å, and to H within 2.45, 2.2 and 2.25, and H to O within 1.3.", "film's_making": "The film is modelled by 7 cubic, periodic and stoichiometric cells of 162 atoms, with no surface and no hydrogen of their own. A learned potential cooled each from a melt, at 10 K/ps from 1,900 to 700 K, at no pressure. 3 more of this film's cells were dropped for beginning to crystallise. r²SCAN relaxed the cells to zero pressure, though a cube keeps a shear stress of about 1 GPa, and aged them: it put a vacancy (neutral, and +2) or a proton at each O, or a hydride beside each metal atom, relaxed, undid that and relaxed again, and kept any form that was over 0.04 eV lower with no O–O or metal–metal bond. A wider search can still find lower ones. A sputtered or ALD film isn't made so, and its structure may differ.", "known_errors": "An initial-state shift can have the wrong sign beside a defect: in our first 450 or so defects, r²SCAN's hole added 0.4 to 1.0 eV at a hydroxyl, and took 0.3 to 1.0 eV from a metal with trapped electrons, 0.2 ± 0.1 from a hydride's metal and 0.1 ± 0.2 from an O beside a vacancy. Beside a charged defect that was alone, with no free carriers, the shifts would be roughly 0.2 eV higher for each positive charge and lower for each negative one, which can be 100% of them, and that isn't added. The few drawn atoms leave the zero of the shifts with a hole unsure by about 0.04 eV, or 8% of a shift of 0.5 eV. In five defects' cells, a cutoff of 600 eV or four k-points moved r²SCAN's shifts by at most 0.01 eV, or 2% of their mean size. Between gases, such shifts were within about 5% of those of PySCF with all electrons, though each metal had only two or three gases. No larger cell was tried, and no second code has repeated a film.", "lab_check": "Against hydroxyls' measured O 1s shifts in eight crystalline hydroxides and oxyhydroxides, r²SCAN's were 14% (0.16 eV) off on average, mostly too small, which passes our bar of 25%. LAK's and HSE06's were 12% off. In amorphous InGaZnO₄, ZnGa₂O₄ and ZnAl₂O₄, seven separations of O 1s from a metal's line, less the same in that metal's own oxide, were 92% (0.23 eV) off in r²SCAN, which misses that bar, though the sources themselves scatter by 0.1 to 0.3 eV. The shifts of metal–metal bonds in GaSe and InSe had the right sign and were 33% too small, but are too few for a test. No shift at a vacancy or a hydride was checked.", "series": "XPS shifts: added H atoms in amorphous In–Ga–Zn oxide (In:Ga:Zn = 2:1:3)", "cell": {"name": "cell 5, site 106", "atoms_with_no_defect": "In24 Ga12 Zn36 O90", "side_Å": 12.71, "film's_density_g/cm³": 6.06}, "charge": "+1", "hydrogen_is": "a hydroxyl", "atoms_within_4_Å_of_the_defect_or_described_below,_by_their_numbers_in_this_cell,_xyz_in_Å": "H 162: 0.00 0.00 0.00; O 147: -0.20 0.13 -0.95; O 103: 0.08 0.07 2.30; Ga 29: -0.34 -1.69 -1.72; O 107: 2.54 0.55 0.11; Zn 44: -0.70 2.31 -1.00; Zn 69: -1.04 1.58 1.87; In 18: 1.85 0.34 -1.94; O 134: 0.26 2.69 0.77; O 79: -2.26 1.81 0.39; Ga 32: 1.94 2.07 1.06; O 146: 1.53 -1.73 -2.00; O 155: -0.97 -2.91 -0.50; O 158: -2.79 -1.10 1.20; Ga 33: -3.23 0.27 0.07; Zn 56: 0.26 -1.67 2.80; O 130: -2.95 -0.87 -1.30; O 106: 1.21 2.38 -2.07; Zn 71: 3.06 -0.37 1.77; O 98: -1.18 -1.37 -3.30; Ga 27: -2.80 -2.53 -0.14", "about_this_form": ["A wider search in r²SCAN has since found a lower form at this site and charge."], "atoms": [{"line": "O 1s of atom 147", "is": "a hydroxyl's O", "neighbours_(and_how_many_O_each_metal_has)": "Ga at 1.98 Å (4 O), Zn at 2.25 Å (5 O), In at 2.29 Å (6 O); H at 0.975 Å", "from_the_defect_Å": 0.97, "in_the_perfect_film": "Ga at 1.89 Å (4 O), Zn at 2.07 Å (5 O), Zn at 2.09 Å (4 O), In at 2.20 Å (6 O)", "moved_from_there_Å": 0.2, "initial-state_shift_in_r²SCAN_eV": 1.1, "of_which_the_change_from_the_perfect_film_eV": 1.2, "shift_with_the_hole_eV": {"r²SCAN": 1.83, "LAK": 1.97, "HSE06": 1.87}}, {"line": "Ga 2p of atom 29", "is": "the most changed metal within 4 Å", "neighbours": "O at 1.81, 1.83, 1.88 and 1.98 Å; nearest metal In at 2.99 Å", "from_the_defect_Å": 2.44, "in_the_perfect_film": "O at 1.83, 1.86, 1.89 and 1.94 Å; nearest metal In at 2.95 Å", "moved_from_there_Å": 0.35, "initial-state_shift_in_r²SCAN_eV": 0.21, "of_which_the_change_from_the_perfect_film_eV": 0.32, "shift_with_the_hole_eV": {"r²SCAN": 0.25, "LAK": 0.28, "HSE06": 0.25}}], "other_atoms_within_4_Å": {"columns": "the atom (and its neighbours), its distance from the defect in Å, its initial-state shift in r²SCAN, and the change in that from the perfect film, in eV", "rows": ["O 103 (Zn3) 2.30 0.08 0.06", "O 107 (InGaZn2) 2.60 0.27 0.09", "Zn 44 (5 O) 2.62 0.30 0.16", "Zn 69 (4 O) 2.66 0.26 0.21", "In 18 (6 O) 2.70 0.18 0.22", "O 134 (GaZn3) 2.81 0.40 0.26", "O 79 (GaZn3) 2.92 0.51 0.33", "Ga 32 (4 O) 3.03 0.28 0.08", "O 146 (In3Ga) 3.06 0.03 0.16", "O 155 (InGa2) 3.11 0.25 0.15", "O 158 (Ga2Zn) 3.23 -0.40 -0.14", "Ga 33 (4 O) 3.24 -0.37 -0.05", "Zn 56 (3 O) 3.27 1.08 0.08", "O 130 (InGa2) 3.34 -0.54 -0.16", "O 106 (In2GaZn) 3.38 0.09 0.13", "Zn 71 (4 O) 3.56 0.22 0.00", "O 98 (In2Ga) 3.76 -0.26 0.13", "Ga 27 (5 O) 3.78 -0.15 -0.04"]}, "initial-state_shifts_in_r²SCAN_of_the_cell's_89_O_other_than_a_hydroxyl's": {"mean_change_from_the_perfect_film_of_the_10_within_4_Å_eV": 0.1, "greatest_eV": {"here": 0.71, "at_the_same_sites_in_the_perfect_film": 0.69}, "number_over_+0.8_eV": {"here": 0, "at_the_same_sites_in_the_perfect_film": 0}}, "rough_addition_to_the_shifts_beside_the_defect_if_it_were_alone,_with_no_background_or_free_carriers,_as_a_point_charge_in_the_film's_calculated_static_permittivity_eV": 0.18, "mean_seconds_for_one_hole_on_16_vCPUs,_with_the_last_two_starting_from_r²SCAN's_orbitals": {"the start in PBEsol": 232, "r²SCAN": 402, "LAK": 447, "HSE06": 2590}, "run_times": ["r²SCAN ground state, with core levels and field gradients, in VASP, 2 runs (162 to 163 atoms): 578 to 600 s each on 16 vCPUs (AMD EPYC, Intel Xeon).", "single points with a core hole in r²SCAN, then LAK, then HSE06, in VASP, 2 runs (163 atoms): 3,190 to 4,154 s each on 16 vCPUs (AMD EPYC, Intel Xeon).", "LAK ground state, with core levels and field gradients, in VASP (163 atoms): 802 s on 16 vCPUs (Intel Xeon).", "HSE06 ground state, with core levels and field gradients, in VASP (163 atoms): 1,948 s on 16 vCPUs (Intel Xeon)."]}